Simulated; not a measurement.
{"formula": "Sr2Pt6BP", "space_group": "R-3m", "property": "orbital make-up of the electronic states", "method": {"name": "r²SCAN, with Löwdin's projections of the states", "program": "our DFT code", "known_error": "In our tests on 61 crystals, our DFT code and VASP agreed within 0.05 eV on a centre and 1 point on a share nine times in ten, but another choice of orbitals often changes a share by 10 to 60% of itself, and typically moves a centre by 0.1 eV, or by 0.3 for an early metal's d and 0.7 for a metal's p."}, "notes": ["Our DFT code projects the states on free atoms' orbitals, made orthogonal by Löwdin's method, and our own script averages over energy, so counts and shares are approximate.", "A shell's centre is the mean energy of the middle 80% of its filled states, over all its element's atoms, and its marks are the means around their 10% and 90% points. Its count includes its share of the bonds, so a formally empty shell has one too.", "Energies are from the Fermi level, and states are counted down to −12 eV, or −17 for B 2p and P 3p. A shell may have gaps between its marks, so its centre is a mean and needn't be a level. Weight in a distant band can pull a mark far out, and the centre too.", "Densities of states are of both spins, and are converged to about 5%, except beside narrow peaks and in dips. Those at the Fermi level are averaged over about 0.1 eV, so beside a steep edge they take in its tail.", "The rest of the states lies in shells that aren't named, such as most elements' outer s, or in no orbital, as between the atoms. Most metals' empty p shells aren't projected on, so their neighbours' counts and shares take in part of that weight.", "The empty d shell of Sr is projected on for the shares, and not for the counts.", "The d shell of Sr is wide enough to take in part of the neighbours' states, so its weight at the Fermi level can be too high.", "These states are calculated without spin–orbit coupling, which would split Pt 5d."], "values": {"filled_shells": {"Pt 5d": {"electrons_per_atom": 9.0, "centre_eV": -3.56, "lower_mark_eV": -5.9, "upper_mark_eV": -1.7}, "B 2p": {"electrons_per_atom": 2.8, "centre_eV": -4.95, "lower_mark_eV": -7.6, "upper_mark_eV": -1.0}, "P 3p": {"electrons_per_atom": 3.7, "centre_eV": -5.37, "lower_mark_eV": -8.2, "upper_mark_eV": -1.7}}, "states_at_the_fermi_level_per_eV_per_atom": 0.32, "mean_states_per_eV_per_atom_in_ranges_from_the_fermi_level": {"−1.5 to 0 eV": 0.36, "−0.3 to 0 eV": 0.26, "0 to 0.3 eV": 0.46, "0 to 1.5 eV": 0.34}, "shares_at_the_fermi_level_percent": {"Pt 5d": 56, "P 3p": 12, "Sr 4d": 9, "B 2p": 5, "the rest": 19}, "states_at_the_fermi_level_per_eV_per_atom_of_its_element": {"Sr 4d": 0.15, "Pt 5d": 0.3, "B 2p": 0.15, "P 3p": 0.37}}, "structure": {"cell": {"a": 5.954, "c": 17.487}, "sites": [["Sr", "6c", 0, 0, 0.2174], ["Pt", "18h", 0.1532, 0.8468, 0.6057], ["B", "3a", 0, 0, 0], ["P", "3b", 0, 0, 0.5]], "relaxed_in": "r²SCAN", "starting_structure": "a calculated one from the Alexandria database"}, "ground_state": {"method": "r²SCAN", "program": "our DFT code", "energy_above_hull_meV_per_atom": 59, "magnetic_order": "none"}, "notes_on_the_results": {"notes": ["Within 1.5 eV of the Fermi level the density of states, per eV and atom and averaged over about 0.1 eV, is highest (0.86) at the lower end of that range. Within 1.5 eV of the Fermi level it is lowest (0.22) at −0.35 eV."]}, "run_times": {"this_property": ["Our DFT code, r²SCAN single point with density of states, 2 runs (10 atoms, 7×7×7 k-mesh, 13×13×13 k-mesh for the density of states): 18 to 23 s each on 16 vCPUs (AMD EPYC).", "Of these, the runs added for the analysis of the shells (methods run: r²SCAN) used 4.8 vCPU-minutes.", "Of these, the runs added for the analysis of the Fermi level (methods run: r²SCAN) used 6.1 vCPU-minutes.", "A calculation may also rest on runs that weren't added for it."]}}